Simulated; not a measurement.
{"formula": "Pd7CuAu4", "space_group": "P-1", "property": "orbital make-up of the electronic states", "method": {"name": "r²SCAN, with Löwdin's projections of the states", "program": "our DFT code", "known_error": "In our tests on 61 crystals, our DFT code and VASP agreed within 0.05 eV on a centre and 1 point on a share nine times in ten, but another choice of orbitals often changes a share by 10 to 60% of itself, and typically moves a centre by 0.1 eV, or by 0.3 for an early metal's d and 0.7 for a metal's p."}, "notes": ["Our DFT code projects the states on free atoms' orbitals, made orthogonal by Löwdin's method, and our own script averages over energy, so counts and shares are approximate.", "A shell's centre is the mean energy of the middle 80% of its filled states, over all its element's atoms, and its marks are the means around their 10% and 90% points. Its count includes its share of the bonds, so a formally empty shell has one too.", "Energies are from the Fermi level, and states are counted down to −12 eV. A shell may have gaps between its marks, so its centre is a mean and needn't be a level. Weight in a distant band can pull a mark far out, and the centre too.", "Densities of states are of both spins, and are converged to about 5%, except beside narrow peaks and in dips. Those at the Fermi level are averaged over about 0.1 eV, so beside a steep edge they take in its tail.", "The rest of the states lies in shells that aren't named, such as most elements' outer s, or in no orbital, as between the atoms. Most metals' empty p shells aren't projected on, so their neighbours' counts and shares take in part of that weight.", "These states are calculated without spin–orbit coupling, which would split Au 5d."], "caution": "The crystal's structure or ground state is in some doubt; see the notes after the results.", "values": {"filled_shells": {"Pd 4d": {"electrons_per_atom": 9.4, "centre_eV": -2.15, "lower_mark_eV": -4.6, "upper_mark_eV": -0.4}, "Cu 3d": {"electrons_per_atom": 9.8, "centre_eV": -1.72, "lower_mark_eV": -3.2, "upper_mark_eV": -0.6}, "Au 5d": {"electrons_per_atom": 9.7, "centre_eV": -4.0, "lower_mark_eV": -5.6, "upper_mark_eV": -1.3}}, "states_at_the_fermi_level_per_eV_per_atom": 0.84, "mean_states_per_eV_per_atom_in_ranges_from_the_fermi_level": {"−1.5 to 0 eV": 1.87, "−0.3 to 0 eV": 1.61, "0 to 0.3 eV": 0.46, "0 to 1.5 eV": 0.31}, "shares_at_the_fermi_level_percent": {"Pd 4d": 79, "Au 5d": 10, "Cu 3d": 3, "the rest": 8}, "states_at_the_fermi_level_per_eV_per_atom_of_its_element": {"Pd 4d": 1.14, "Cu 3d": 0.27, "Au 5d": 0.25}}, "structure": {"cell": {"a": 4.862, "b": 5.598, "c": 7.387, "alpha": 100.45, "beta": 108.94, "gamma": 90.32}, "sites": [["Pd", "1a", 0, 0, 0], ["Pd", "2i", 0.1656, 0.4176, 0.6729], ["Pd", "2i", 0.3282, 0.829, 0.326], ["Pd", "2i", 0.499, 0.7445, 0.0013], ["Cu", "1c", 0, 0.5, 0], ["Au", "2i", 0.1719, 0.9186, 0.6685], ["Au", "2i", 0.3276, 0.3364, 0.3275]], "relaxed_in": "r²SCAN", "starting_structure": "a calculated one from the Alexandria database"}, "ground_state": {"method": "r²SCAN", "program": "our DFT code", "energy_above_hull_meV_per_atom": 18, "magnetic_order": "ferromagnetic", "kind_of_order_is_decided_in_this_method": false}, "notes_on_the_results": {"notes": ["Within 1.5 eV of the Fermi level the density of states, per eV and atom and averaged over about 0.1 eV, is highest (2.15) at −0.40 eV. Within 1.5 eV of the Fermi level it is lowest (0.25) at +0.60 eV.", "The remaining notes are on the crystal's structure and ground state.", "The magnetic order is undecided, since the lowest states are too close to rank with confidence. DFT often gives a metal weak moments that the real one lacks, so this one's may not be real.", "The moments vanish in a run with spin–orbit coupling, so the magnetic order that is given may exist only without it."]}, "run_times": {"this_property": ["Our DFT code, r²SCAN single point with density of states, 2 runs (12 atoms, 1,680-point k-mesh for the density of states, spin-polarised): 9.7 min (280 k-points) and 11 min (960 k-points) on 16 vCPUs (AMD EPYC)."]}}